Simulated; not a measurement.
{"formula": "ScPd2In4", "space_group": "P4/mmm", "property": "core-level binding energy in X-ray photoemission", "of": {"line": "In 3d5/2"}, "method": {"name": "HSE06 without the valence electrons' spin–orbit coupling, with a core electron lifted to the Fermi level on one atom in a supercell of 28 atoms, and the valence electrons relaxed (ΔSCF)", "program": "dft", "known_error": "In our tests without moments, this calculation in HSE06 put 15 measured lines of elements past Ti too low by 0.4 to 2.8 eV, so only differences between one element's crystals should be set against measurements."}, "notes": ["The energies are the calculation's own, with no measured line to set their scale. In the supercell, the DFT code's search for a lower state of the electrons was off. Satellites, vibrations and surfaces are left out."], "structure": {"cell": {"a": 4.548, "c": 6.911}, "sites": [["Sc", "1a", 0, 0, 0], ["Pd", "1b", 0, 0, 0.5], ["Pd", "1c", 0.5, 0.5, 0], ["In", "4i", 0, 0.5, 0.2746]], "relaxed_in": "r²SCAN", "starting_structure": "a calculated one from the Alexandria database"}, "values": {"binding_energy_from_the_fermi_level_eV": 441.26, "counted_from": "the Fermi level"}, "ground_state": {"method": "r²SCAN", "program": "dft", "energy_above_hull_meV_per_atom": 19, "magnetic_order": "none"}, "notes_on_the_results": {"notes": ["The same calculation in plain r²SCAN gives 443.65 eV. Part of that difference is the core's own, and alike in all of the element's crystals."]}, "run_times": {"this_property": ["HSE06 single point (7 atoms, 300 k-points): 98 s on 16 vCPUs (Intel Xeon).", "HSE06 ΔSCF core-level binding energy from a ground state and a spin-polarised core-hole run (28 atoms, 75 k-points): 24 min on 32 vCPUs (Intel Xeon).", "r²SCAN single point (7 atoms, 300 k-points): 8 s on 4 vCPUs (AMD EPYC).", "r²SCAN ΔSCF core-level binding energy from a ground state and a spin-polarised core-hole run (28 atoms, 75 k-points): 3.0 min on 16 vCPUs (Intel Xeon).", "Together these used 14 vCPU-hours."]}}